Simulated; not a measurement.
{"material": "LaScO₃/La₀.₅Bi₀.₅LuO₃ on La₀.₅Bi₀.₅LuO₃(001)", "family": "junctions of perovskite oxides", "design": {"substrate": "La0.5Bi0.5LuO3", "face": "001", "first": "LaScO3", "second": "La0.5Bi0.5LuO3"}, "junction": "LaScO₃/La₀.₅Bi₀.₅LuO₃ on La₀.₅Bi₀.₅LuO₃(001)", "structure": "perovskite", "substrate": "La₀.₅Bi₀.₅LuO₃", "face": "(001)", "method": {"program": "dft", "version": "0.2.0 for most permittivities and relaxations of superlattices", "settings": "PAW at 520 eV. Each layer is relaxed in r²SCAN as a strained bulk crystal. Its band edges are those of a dielectric-dependent hybrid, which is PBE0 with its share of exact exchange set once to the inverse of the layer's electronic permittivity in r²SCAN. r²SCAN adds the shifts from a finer k-mesh and from spin–orbit coupling. The potentials at the atoms of an r²SCAN superlattice line up the two layers, whose middles are held while the interfaces relax, and the barriers are the mean of its two interfaces'."}, "check_against_measurements": {"summary": "The barrier for holes was compared with five measured junctions (Schafranek et al., 2011; Treske et al., 2015; Baniecki et al., 2017; Kim et al., 2019; Hoffmann et al., 2026), which are too few for a verdict. Two of the five are photoemission values that their authors think 0.3 and 0.4 eV too small, and two more junctions were left out since laboratories disagree. Its mean error was 0.58 eV in a value, more than the measured values' mean size of 0.34 eV, and 0.43 eV in a change between two junctions, which beats predicting no change (0.73 eV) only through one of the five. Two barriers calculated as 1.1 eV were measured as 0.16 and 0.30 eV, and one calculated as −0.54 eV as 0.15 eV. HSE06, which hadn't been chosen beforehand, did better on the same five, with 0.37 eV in a value and 0.16 eV in a change. The barrier for electrons did worse than predicting no change, with a mean error of 1.2 eV on six junctions, whose values were derived from valence offsets and gaps, or from tunnelling fits that their authors call underestimates (Kim et al., 2017 and 2019; Cho et al., 2021). Alloys and the gaps are unchecked.", "properties": {"barrier for holes": {"bar": "missed, with too few cases, an error in a change of 0.43 eV, against a bar of 0.35 and 0.73 for predicting no change, and an error in a value of 0.58 eV, against a bar of 0.17", "least_change_taken_as_resolved": "0.75 eV"}}, "failed": {"barrier for electrons": "an error in a change of 0.83 eV, against a bar of 0.13 and 0.27 for predicting no change"}}, "warnings": "An alloy is one small ordered cell, the interfaces are undoped, and the atoms don't vibrate. Whether a layer could be grown, or would relax its strain, separate or take another structure, is untested. Each bulk layer keeps a centre of inversion, so a ferroelectric is calculated unpolarised. The superlattice's free planes can polarise. In five junctions with a titanate, barring their moves in the plane changed the r²SCAN line-up by up to 0.05 eV. Relaxed in the DFT code's r²SCAN, eleven alloys' lattice constants lay from 0.1% below to 0.8% above the interpolated ones, so an alloy's strains can be out by that much. Two B cations in equal amounts are in rock-salt order, whose gap may be far from a random alloy's. The layers share an AO plane at one interface and a BO₂ plane at the other, and the barriers are the mean of the two. Those planes leave no charge even where the cations' valences differ, so any electron gas is left out.", "definitions": "The barrier for electrons is the second layer's conduction edge less the first's, and that for holes is the first's valence edge less the second's. Of the four methods, the last is the result, and the only one that the check against measurements speaks of. The substrate only sets the lattice in the plane. Strain is positive under tension, against a lattice that in an alloy is interpolated linearly between calculated ones.", "barriers_from_the_first_layer_into_the_second_eV": {"r²SCAN": {"electrons": -0.238, "holes": -0.442}, "HSE06": {"electrons": -0.645, "holes": -0.591}, "dielectric-dependent hybrid": {"electrons": -0.628, "holes": -0.627}, "that hybrid with spin–orbit coupling": {"electrons": -1.305, "holes": -0.657}}, "calculated_alignment": "straddling (type I)", "layers": [{"material": "LaScO₃", "is_an_ordered_model_of_an_alloy": false, "strains_along_the_cell_vectors_in_the_plane_percent": [2.9, 2.9], "principal_strains_in_the_plane_percent": [2.9, 2.9], "strain_along_the_growth_percent": -2.25, "mean_bonds_A": {"Sc–O": 2.134}, "mean_B_O_B_angles_degrees": {"in the plane": 149.8, "across the plane": 144.2}, "electronic_permittivity_r2scan": 4.63, "share_of_exact_exchange": 0.216, "orbitals_of_the_edges_r2scan": {"valence": {"O 2p": 0.976, "La 5p": 0.006, "La 5d": 0.008, "La 4f": 0.005}, "conduction": {"O 2p": 0.019, "Sc 3d": 0.63, "La 5d": 0.094, "La 4f": 0.255}}, "gap_eV": {"r²SCAN": 4.224, "HSE06": 5.552, "dielectric-dependent hybrid": 5.95, "that hybrid with spin–orbit coupling": 5.948}, "structure_before_relaxing_A": {"symbols": ["O", "O", "O", "O", "O", "O", "O", "O", "O", "O", "O", "O", "Sc", "Sc", "Sc", "Sc", "La", "La", "La", "La"], "cell": [[5.899, 0.0, 0.0], [0.0, 5.899, 0.0], [0.0, 0.0, 7.969339]], "positions": [[1.327275, 1.622225, -0.19925], [4.276775, 1.327275, 0.19925], [1.622225, 4.571725, -0.19925], [4.571725, 4.276775, 0.19925], [0.294925, 0.0, 1.992335], [2.654575, 2.9495, 1.992335], [1.327275, 1.622225, 4.18392], [4.276775, 1.327275, 3.785419], [1.622225, 4.571725, 4.18392], [4.571725, 4.276775, 3.785419], [-0.294925, 0.0, 5.977004], [3.244425, 2.9495, 5.977004], [0.0, 0.0, 0.0], [2.9495, 2.9495, 0.0], [0.0, 0.0, 3.984669], [2.9495, 2.9495, 3.984669], [2.9495, 0.0, 1.992335], [0.0, 2.9495, 1.992335], [2.9495, 0.0, 5.977004], [0.0, 2.9495, 5.977004]]}, "structure_after_relaxing_A": {"symbols": ["O", "O", "O", "O", "O", "O", "O", "O", "O", "O", "O", "O", "Sc", "Sc", "Sc", "Sc", "La", "La", "La", "La"], "cell": [[5.899, 0.0, 0.0], [0.0, 5.899, 0.0], [0.0, 0.0, 7.924891]], "positions": [[1.208617, 1.755993, 7.515764], [4.158117, 1.193507, 0.409127], [1.740883, 4.705493, 7.515764], [4.690383, 4.143007, 0.409127], [0.602262, 0.216739, 1.981223], [2.347238, 3.166239, 1.981223], [1.208617, 1.755993, 4.371573], [4.158117, 1.193507, 3.553318], [1.740883, 4.705493, 4.371573], [4.690383, 4.143007, 3.553318], [5.296738, -0.216739, 5.943668], [3.551762, 2.732761, 5.943668], [0.0, -0.0, 0.0], [2.9495, 2.9495, 0.0], [0.0, -0.0, 3.962445], [2.9495, 2.9495, 3.962445], [2.988977, -0.257568, 1.981223], [-0.039477, 2.691932, 1.981223], [2.910023, 0.257568, 5.943668], [0.039477, 3.207068, 5.943668]]}}, {"material": "La₀.₅Bi₀.₅LuO₃", "is_an_ordered_model_of_an_alloy": true, "strains_along_the_cell_vectors_in_the_plane_percent": [0.0, 0.0], "principal_strains_in_the_plane_percent": [0.0, 0.0], "strain_along_the_growth_percent": 0.15, "mean_bonds_A": {"Lu–O": 2.222}, "mean_B_O_B_angles_degrees": {"in the plane": 140.3, "across the plane": 139.1}, "electronic_permittivity_r2scan": 4.91, "share_of_exact_exchange": 0.204, "orbitals_of_the_edges_r2scan": {"valence": {"O 2p": 0.777, "Lu 4f": 0.068, "La 4f": 0.007, "Bi 6s": 0.131, "Bi 6p": 0.006}, "conduction": {"O 2s": 0.063, "O 2p": 0.185, "Lu 5d": 0.176, "La 5d": 0.016, "La 4f": 0.025, "Bi 6s": 0.011, "Bi 6p": 0.513}}, "gap_eV": {"r²SCAN": 3.544, "HSE06": 4.316, "dielectric-dependent hybrid": 4.695, "that hybrid with spin–orbit coupling": 3.986}, "structure_before_relaxing_A": {"symbols": ["O", "O", "O", "O", "O", "O", "O", "O", "O", "O", "O", "O", "Lu", "Lu", "Lu", "Lu", "La", "Bi", "La", "Bi"], "cell": [[5.899, 0.0, 0.0], [0.0, 5.899, 0.0], [0.0, 0.0, 8.343]], "positions": [[1.327275, 1.622225, -0.208561], [4.276775, 1.327275, 0.208561], [1.622225, 4.571725, -0.208561], [4.571725, 4.276775, 0.208561], [0.29497, 0.0, 2.08575], [2.65453, 2.9495, 2.08575], [1.327275, 1.622225, 4.380061], [4.276775, 1.327275, 3.962939], [1.622225, 4.571725, 4.380061], [4.571725, 4.276775, 3.962939], [-0.29497, 0.0, 6.25725], [3.24447, 2.9495, 6.25725], [0.0, 0.0, 0.0], [2.9495, 2.9495, 0.0], [0.0, 0.0, 4.1715], [2.9495, 2.9495, 4.1715], [2.9495, 0.0, 2.08575], [0.0, 2.9495, 2.08575], [2.9495, 0.0, 6.25725], [0.0, 2.9495, 6.25725]]}, "structure_after_relaxing_A": {"symbols": ["O", "O", "O", "O", "O", "O", "O", "O", "O", "O", "O", "O", "Lu", "Lu", "Lu", "Lu", "La", "Bi", "La", "Bi"], "cell": [[5.899, 0.0, 0.0], [0.0, 5.899, 0.0], [0.0, 0.0, 8.355694]], "positions": [[1.117727, 1.832975, 7.748599], [4.006561, 1.079207, 0.423899], [1.892439, 4.819793, 7.931795], [4.781273, 4.066025, 0.607096], [0.687646, 0.244612, 2.088924], [2.161443, 3.207096, 2.088924], [1.117727, 1.832975, 4.784943], [4.006561, 1.079207, 3.753948], [1.892439, 4.819793, 4.601747], [4.781273, 4.066025, 3.570751], [5.211354, -0.244612, 6.266771], [3.737557, 2.691904, 6.266771], [-0.0, -0.0, 0.0], [2.9495, 2.9495, 0.0], [-0.0, -0.0, 4.177847], [2.9495, 2.9495, 4.177847], [2.972132, -0.247669, 2.088924], [-0.076093, 2.786364, 2.088924], [2.926868, 0.247669, 6.266771], [0.076093, 3.112636, 6.266771]]}}], "superlattice": {"thicknesses_A": {"La₀.₅Bi₀.₅LuO₃": 23.0, "LaScO₃": 25.8}, "atoms_held": [1, 3, 6, 8, 11, 14, 17, 20, 23, 26, 29, 31, 34, 36, 39, 42, 45, 48, 51, 53, 56, 59, 63, 66, 70, 73, 76, 79, 82, 85, 89, 92, 95, 98, 102, 105, 108, 111, 115, 118], "structure_before_relaxing_A": {"symbols": ["O", "O", "O", "O", "O", "O", "O", "O", "O", "O", "O", "O", "O", "O", "O", "O", "O", "O", "O", "O", "O", "O", "O", "O", "O", "O", "O", "O", "O", "O", "O", "O", "O", "Lu", "Lu", "Lu", "Lu", "Lu", "Lu", "Lu", "Lu", "Lu", "Lu", "Lu", "La", "La", "La", "Bi", "Bi", "Bi", "La", "La", "Bi", "Bi", "Bi", "O", "O", "O", "O", "O", "O", "O", "O", "O", "O", "O", "O", "O", "O", "O", "O", "O", "O", "O", "O", "O", "O", "O", "O", "O", "O", "O", "O", "O", "O", "O", "O", "O", "O", "O", "O", "O", "O", "O", "Sc", "Sc", "Sc", "Sc", "Sc", "Sc", "Sc", "Sc", "Sc", "Sc", "Sc", "Sc", "Sc", "La", "La", "La", "La", "La", "La", "La", "La", "La", "La", "La", "La", "La"], "cell": [[5.899, 0.0, 0.0], [0.0, 5.899, 0.0], [0.0, 0.0, 48.734054]], "positions": [[1.117727, 1.832975, 48.126959], [1.117727, 1.832975, 7.748599], [1.117727, 1.832975, 16.104293], [4.006561, 1.079207, 8.779593], [4.006561, 1.079207, 17.135287], [1.892439, 4.819793, 48.310155], [1.892439, 4.819793, 7.931795], [1.892439, 4.819793, 16.287489], [4.781273, 4.066025, 8.96279], [4.781273, 4.066025, 17.318484], [0.687646, 0.244612, 2.088924], [0.687646, 0.244612, 10.444618], [0.687646, 0.244612, 18.800312], [2.161443, 3.207096, 2.088924], [2.161443, 3.207096, 10.444618], [2.161443, 3.207096, 18.800312], [1.117727, 1.832975, 4.784943], [1.117727, 1.832975, 13.140637], [1.117727, 1.832975, 21.496331], [4.006561, 1.079207, 3.753948], [4.006561, 1.079207, 12.109642], [4.006561, 1.079207, 20.465336], [1.892439, 4.819793, 4.601747], [1.892439, 4.819793, 12.957441], [1.892439, 4.819793, 21.313135], [4.781273, 4.066025, 3.570751], [4.781273, 4.066025, 11.926445], [4.781273, 4.066025, 20.282139], [5.211354, 5.654388, 6.266771], [5.211354, 5.654388, 14.622465], [3.737557, 2.691904, 6.266771], [3.737557, 2.691904, 14.622465], [3.737557, 2.691904, 22.978159], [0.0, 0.0, -0.0], [0.0, 0.0, 8.355694], [0.0, 0.0, 16.711388], [2.9495, 2.9495, 8.355694], [2.9495, 2.9495, 16.711388], [0.0, 0.0, 4.177847], [0.0, 0.0, 12.533541], [0.0, 0.0, 20.889235], [2.9495, 2.9495, 4.177847], [2.9495, 2.9495, 12.533541], [2.9495, 2.9495, 20.889235], [2.972132, 5.651331, 2.088924], [2.972132, 5.651331, 10.444618], [2.972132, 5.651331, 18.800312], [5.822907, 2.786364, 2.088924], [5.822907, 2.786364, 10.444618], [5.822907, 2.786364, 18.800312], [2.926868, 0.247669, 6.266771], [2.926868, 0.247669, 14.622465], [0.076093, 3.112636, 6.266771], [0.076093, 3.112636, 14.622465], [0.076093, 3.112636, 22.978159], [1.208617, 1.755993, 24.550254], [1.208617, 1.755993, 32.475145], [1.208617, 1.755993, 40.400036], [4.158117, 1.193507, 25.368508], [4.158117, 1.193507, 33.293399], [4.158117, 1.193507, 41.21829], [4.158117, 1.193507, 0.409127], [1.740883, 4.705493, 24.550254], [1.740883, 4.705493, 32.475145], [1.740883, 4.705493, 40.400036], [4.690383, 4.143007, 25.368508], [4.690383, 4.143007, 33.293399], [4.690383, 4.143007, 41.21829], [4.690383, 4.143007, 0.409127], [0.602262, 0.216739, 26.940604], [0.602262, 0.216739, 34.865495], [0.602262, 0.216739, 42.790386], [2.347238, 3.166239, 26.940604], [2.347238, 3.166239, 34.865495], [2.347238, 3.166239, 42.790386], [1.208617, 1.755993, 29.330954], [1.208617, 1.755993, 37.255845], [1.208617, 1.755993, 45.180736], [4.158117, 1.193507, 28.512699], [4.158117, 1.193507, 36.43759], [4.158117, 1.193507, 44.362481], [1.740883, 4.705493, 29.330954], [1.740883, 4.705493, 37.255845], [1.740883, 4.705493, 45.180736], [4.690383, 4.143007, 28.512699], [4.690383, 4.143007, 36.43759], [4.690383, 4.143007, 44.362481], [5.296738, 5.682261, 22.978158], [5.296738, 5.682261, 30.903049], [5.296738, 5.682261, 38.82794], [5.296738, 5.682261, 46.752831], [3.551762, 2.732761, 30.903049], [3.551762, 2.732761, 38.82794], [3.551762, 2.732761, 46.752831], [0.0, 0.0, 24.959381], [0.0, 0.0, 32.884272], [0.0, 0.0, 40.809163], [2.9495, 2.9495, 24.959381], [2.9495, 2.9495, 32.884272], [2.9495, 2.9495, 40.809163], [2.9495, 2.9495, 0.0], [0.0, 0.0, 28.921826], [0.0, 0.0, 36.846717], [0.0, 0.0, 44.771608], [2.9495, 2.9495, 28.921826], [2.9495, 2.9495, 36.846717], [2.9495, 2.9495, 44.771608], [2.988977, 5.641432, 26.940604], [2.988977, 5.641432, 34.865495], [2.988977, 5.641432, 42.790386], [5.859523, 2.691932, 26.940604], [5.859523, 2.691932, 34.865495], [5.859523, 2.691932, 42.790386], [2.910023, 0.257568, 22.978158], [2.910023, 0.257568, 30.903049], [2.910023, 0.257568, 38.82794], [2.910023, 0.257568, 46.752831], [0.039477, 3.207068, 30.903049], [0.039477, 3.207068, 38.82794], [0.039477, 3.207068, 46.752831]]}, "structure_after_relaxing_A": {"symbols": ["O", "O", "O", "O", "O", "O", "O", "O", "O", "O", "O", "O", "O", "O", "O", "O", "O", "O", "O", "O", "O", "O", "O", "O", "O", "O", "O", "O", "O", "O", "O", "O", "O", "Lu", "Lu", "Lu", "Lu", "Lu", "Lu", "Lu", "Lu", "Lu", "Lu", "Lu", "La", "La", "La", "Bi", "Bi", "Bi", "La", "La", "Bi", "Bi", "Bi", "O", "O", "O", "O", "O", "O", "O", "O", "O", "O", "O", "O", "O", "O", "O", "O", "O", "O", "O", "O", "O", "O", "O", "O", "O", "O", "O", "O", "O", "O", "O", "O", "O", "O", "O", "O", "O", "O", "O", "Sc", "Sc", "Sc", "Sc", "Sc", "Sc", "Sc", "Sc", "Sc", "Sc", "Sc", "Sc", "Sc", "La", "La", "La", "La", "La", "La", "La", "La", "La", "La", "La", "La", "La"], "cell": [[5.899, 0.0, 0.0], [0.0, 5.899, 0.0], [0.0, 0.0, 48.734054]], "positions": [[1.236766, 1.799769, 48.253909], [1.117727, 1.832975, 7.748599], [1.120644, 1.834715, 16.101394], [4.006561, 1.079207, 8.779593], [4.015405, 1.089829, 17.143467], [1.812139, 4.707587, 48.323494], [1.892439, 4.819793, 7.931795], [1.894467, 4.823567, 16.286494], [4.781273, 4.066025, 8.96279], [4.779515, 4.073861, 17.320967], [0.685968, 0.199848, 2.130591], [0.687646, 0.244612, 10.444618], [0.697198, 0.258304, 18.798145], [2.193731, 3.214689, 2.063811], [2.161443, 3.207096, 10.444618], [2.153322, 3.211792, 18.799861], [1.12118, 1.826023, 4.791745], [1.117727, 1.832975, 13.140637], [1.130683, 1.836201, 21.527012], [3.986749, 1.059425, 3.761944], [4.006561, 1.079207, 12.109642], [4.019465, 1.09195, 20.472807], [1.879244, 4.803085, 4.610797], [1.892439, 4.819793, 12.957441], [1.920991, 4.848831, 21.297763], [4.769579, 4.072558, 3.532935], [4.781273, 4.066025, 11.926445], [4.777854, 4.081867, 20.281776], [5.203231, 5.644641, 6.273611], [5.211354, 5.654388, 14.622465], [3.741711, 2.692289, 6.260672], [3.737557, 2.691904, 14.622465], [3.679401, 2.701633, 22.978601], [0.015781, 0.065394, 0.077836], [0.0, 0.0, 8.355694], [0.004296, 0.004552, 16.71205], [2.9495, 2.9495, 8.355694], [2.947257, 2.952949, 16.7133], [-0.009762, 0.003296, 4.194883], [0.0, 0.0, 12.533541], [0.017777, 0.003407, 20.881858], [2.946545, 2.94104, 4.166475], [2.9495, 2.9495, 12.533541], [2.943849, 2.958216, 20.889336], [2.96936, 5.643631, 2.087728], [2.972132, 5.651331, 10.444618], [2.983104, 5.656871, 18.807248], [5.824616, 2.837589, 2.041172], [5.822907, 2.786364, 10.444618], [5.814308, 2.791781, 18.802675], [2.920415, 0.247192, 6.264533], [2.926868, 0.247669, 14.622465], [0.080746, 3.11406, 6.26899], [0.076093, 3.112636, 14.622465], [0.070307, 3.064787, 23.03749], [1.131448, 1.811449, 24.529704], [1.208617, 1.755993, 32.475145], [1.207027, 1.76092, 40.401723], [4.13587, 1.196637, 25.391365], [4.158117, 1.193507, 33.293399], [4.154978, 1.193413, 41.215727], [4.001818, 1.137521, 0.418123], [1.802065, 4.755495, 24.606443], [1.740883, 4.705493, 32.475145], [1.743254, 4.709687, 40.402308], [4.661481, 4.164294, 25.429119], [4.690383, 4.143007, 33.293399], [4.694136, 4.143322, 41.211765], [4.753659, 4.050538, 0.530193], [0.59254, 0.227795, 26.926654], [0.602262, 0.216739, 34.865495], [0.599664, 0.220757, 42.786731], [2.350671, 3.130772, 26.935064], [2.347238, 3.166239, 34.865495], [2.352918, 3.173268, 42.7915], [1.208156, 1.749117, 29.328465], [1.208617, 1.755993, 37.255845], [1.211251, 1.76337, 45.168083], [4.162113, 1.186511, 28.526172], [4.158117, 1.193507, 36.43759], [4.161101, 1.208447, 44.365595], [1.745445, 4.701812, 29.317939], [1.740883, 4.705493, 37.255845], [1.728427, 4.705774, 45.175452], [4.697726, 4.128163, 28.528755], [4.690383, 4.143007, 36.43759], [4.686471, 4.152087, 44.347169], [5.257099, 5.729056, 22.976081], [5.300348, 5.679052, 30.902994], [5.296738, 5.682261, 38.82794], [5.270741, 5.656259, 46.738576], [3.548364, 2.728371, 30.904723], [3.551762, 2.732761, 38.82794], [3.569695, 2.764553, 46.777214], [-0.031048, -0.055564, 24.940074], [0.0, 0.0, 32.884272], [-0.001345, 0.002633, 40.807627], [2.986991, 2.974583, 24.973229], [2.9495, 2.9495, 32.884272], [2.952086, 2.952095, 40.809488], [2.909013, 2.935327, 0.024626], [-0.003192, -0.012007, 28.920235], [0.0, 0.0, 36.846717], [-0.004759, 0.011804, 44.765457], [2.951695, 2.942772, 28.922799], [2.9495, 2.9495, 36.846717], [2.95691, 2.960798, 44.777133], [2.974736, 5.640969, 26.949192], [2.988977, 5.641432, 34.865495], [2.986095, 5.646924, 42.789642], [5.858465, 2.662575, 26.95417], [5.859523, 2.691932, 34.865495], [5.866216, 2.700451, 42.785719], [2.938516, 0.248158, 22.974772], [2.911046, 0.254857, 30.902937], [2.910023, 0.257568, 38.82794], [2.91095, 0.273625, 46.750347], [0.035703, 3.201053, 30.901805], [0.039477, 3.207068, 38.82794], [0.050889, 3.23569, 46.721885]]}}, "run_times": ["r²SCAN relaxation of a strained layer in the DFT code, 4 runs (20 atoms): 31 to 152 s each on 16 vCPUs (AMD EPYC, Intel Xeon).", "r²SCAN bands and permittivity of a strained layer in the DFT code, 2 runs (20 atoms): 107 to 113 s each on 16 vCPUs (AMD EPYC, Intel Xeon).", "r²SCAN, HSE06, dielectric-dependent hybrid and spin–orbit levels of a strained layer in the DFT code, 2 runs (20 atoms): 173 to 338 s each on 16 vCPUs (AMD EPYC).", "r²SCAN relaxation of the superlattice (120 atoms): 241 s on 16 vCPUs (AMD EPYC)."]}